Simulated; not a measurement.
{"formula": "Zn2Si2SbAs3", "space_group": "C2", "property": "Pockels effect", "method": {"name": "r²SCAN perturbation theory for χ⁽²⁾, the Raman tensors, the Born charges and the vibrations at Γ, in a clamped cell at 0 K and at low optical frequency", "program": "The DFT code, with our own scripts for combining those by Veithen, Gonze and Ghosez's formula", "known_error": "In our tests on three crystals whose gaps in r²SCAN are under 1.5 eV, CdSe's r was 0.9 times the measured one, GaAs's 1.4 times, and CuCl's had the wrong sign."}, "notes": ["r is in Voigt's notation, with x along a, y along b and z normal to both. Symmetry gives the entries that aren't listed, and all change sign in the inverted crystal.", "Each largest value is over all polarisations of the light and directions of the field. The field's sense, which isn't given, is the one that makes r positive, and its parts' signs follow that.", "A field E changes the refractive index n by −n³rE/2.", "The electrons' and the ions' parts are given for the six largest entries only.", "The values leave out spin–orbit coupling."], "caution": "The crystal's structure or ground state is in some doubt; see the notes after the results.", "values": {"largest_r_pm_per_V": 3.58, "largest_n3r_pm_per_V": 146, "largest_n3r_over_the_permittivity_along_the_field_pm_per_V": 11.0, "of_the_largest_r": {"light_polarised": "at θ = 40° from z and φ = 67° from x", "field": "at θ = 45° from z and φ = 59° from x", "electrons_part_pm_per_V": 3.98, "ions_part_pm_per_V": -0.39, "clamped_permittivity_along_the_field": 13.4, "vibrations_that_give_most": [{"frequency_cm-1": 363, "part_pm_per_V": -0.16, "kinetic_energy": "78% on Si and 21% on As"}, {"frequency_cm-1": 199, "part_pm_per_V": 0.09, "kinetic_energy": "49% on Zn and 45% on As"}, {"frequency_cm-1": 377, "part_pm_per_V": -0.07, "kinetic_energy": "88% on Si"}]}, "r_pm_per_V": {"r32": 2.35, "r43": 2.2, "r41": 2.02, "r52": 1.77, "r63": 1.73, "r61": -1.73, "r12": -1.62, "r22": 0.66}, "electrons_parts_pm_per_V": {"r32": 2.65, "r43": 2.57, "r41": 2.18, "r52": 2.1, "r63": 2.04, "r61": -2.3}, "ions_parts_pm_per_V": {"r32": -0.3, "r43": -0.37, "r41": -0.16, "r52": -0.32, "r63": -0.31, "r61": 0.57}, "refractive_indices_for_light_polarised": {"at θ = 0° from z and φ = 180° from x": 3.417, "along b": 3.466, "along a": 3.531}}, "structure": {"cell": {"a": 12.498, "b": 5.71, "c": 5.738, "beta": 116.67}, "sites": [["Zn", "4c", 0.1306, 0, 0.8673], ["Si", "4c", 0.1291, 0.5255, 0.3906], ["Sb", "2a", 0, 0.2702, 0], ["As", "2b", 0, 0.755, 0.5], ["As", "4c", 0.2499, 0.2658, 0.7359]], "relaxed_in": "r²SCAN", "starting_structure": "a calculated one, made by putting other elements into a structure from the Materials Project or the Crystallography Open Database and relaxing it with the learned potential PET-OMat"}, "ground_state": {"method": "r²SCAN", "program": "dft", "energy_above_hull_meV_per_atom": 32, "magnetic_order": "none"}, "notes_on_the_results": {"notes": ["The electrons' response keeps r²SCAN's own gap, which is about 1.0 eV on its k-mesh, though a mesh can miss the band edges. The cell is clamped, as above its acoustic resonances, so the part that a piezoelectric strain adds is left out.", "The product n³r is largest for about the same light and field as r.", "The ratio of n³r to the clamped permittivity along the field is largest for about the same light and field as r.", "The remaining notes are on the crystal's structure and ground state.", "Without spin–orbit coupling, a narrow gap in r²SCAN of a compound of Sb, Te, Hg or Tl can be too wide as well as too narrow."]}, "run_times": {"this_property": ["r²SCAN DFPT Raman tensors and χ⁽²⁾ with their ground state (8 atoms, 4×4×4 k-mesh, 10×10×10 k-mesh for the density and further k-points of its own for the field's response): 15 min on 16 vCPUs (AMD EPYC).", "r²SCAN DFPT Γ-point phonons, permittivity and Born charges with their ground state (8 atoms, 128 k-points, 432-point k-mesh for the density and further k-points of its own for the field's response): 4.8 min on 16 vCPUs (AMD EPYC).", "Together these used 5.2 vCPU-hours."]}}